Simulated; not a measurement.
{"property": "formation energy and charge levels of a defect in a 2D semiconductor or insulator", "host": "monolayer WSSe (Janus 2H)", "formula": "WSSe", "defect": "N on a site of S", "symbol": "N_S", "series": ["Atoms on a site of S, in monolayer WSSe, with what is put in changing", "Monolayers with N on the site of an anion, with the host changing"], "method": "Plane-wave PAW DFT in our DFT code, on a free-standing monolayer that repeats only in its plane, with no symmetry and no vibrations. r²SCAN+rVV10 made 58 rough relaxations in a cell of 48 sites at one k-point, from different sites, remade bonds, random moves and net spins, and from the lowest neutral shapes among 120 relaxations in the learned potential PET-MAD and in another. r²SCAN+rVV10 relaxed the lowest few at each charge in the main cell of 108 sites at Γ, and HSE06, which has no dispersion here, relaxed the lowest few of those, and each charge's shape at the next. r²SCAN+rVV10 also tried HSE06's lowest. rev-vdW-DF2 relaxed only r²SCAN+rVV10's lowest, or failing that HSE06's. Each of these three functionals has its own lattice, which is held. Forces were brought under 0.025 eV/Å. The charges from −2 to +2 were tried. The screened hybrid is a single point on HSE06's structure. It is r²SCAN with a share of exact exchange that follows the sheet's calculated screening, from 7% at short range to 100% at long range. Spin–orbit coupling is only in the values that name it, which are single points with any moment along the normal. Each listed charge's lowest state in the main cell was tested by our DFT code's search for lower electronic states. A charged cell is corrected to a lone defect by our own form of the dielectric-slab correction (after Komsa and others, Phys. Rev. X 4, 031044), with r²SCAN+rVV10's static polarisabilities and the far atoms' potentials. VASP 6.6.1 repeated r²SCAN+rVV10's structures as single points.", "lab_check_and_known_error": "This kind missed its lab check for levels, sites and ionisation energies, and passed it for the type of doping. The levels were measured by tunnelling in Mo and W dichalcogenides on substrates, while these sheets are free, and are themselves uncertain by 0.1 to 0.35 eV. With spin–orbit shifts added, HSE06's one-electron levels missed 21 measured depths by 0.30 eV on average (14% of the gap, against a mark of 10%), mostly by being shallower, and ordered 87% of clearly different pairs rightly. Its charge transition levels missed 12 by 0.29 eV (15%), the screened hybrid's by 0.27 (14%), and both ordered only 55% rightly. HSE06 had the measured type of doping in 24 of 26 cases, and the site, shape or spin in 10 of 14, some of them measured on thicker crystals, and two hosts' ionisation energies missed by 3% on average. Before doubtful measurements were set aside those were 25 of 29, 10 of 15 and, for three hosts, 6%. No formation energy was checked against a measurement. In r²SCAN+rVV10, and mostly in Mo and W dichalcogenides, a cell about twice as large moved formation energies and levels by 0.02 eV on average (under 1% of the mean energy or gap), though a shallow carrier's can move by 0.2. In that functional VASP repeated 49 formation energies to 0.02 eV on average (0.7% of their mean size), and 99 levels to under 0.01 eV (0.3% of the gap). In 59 cases from across this kind, a search with three times the starts found an HSE06 state that was over 0.1 eV lower (4% of a typical gap) at 10 of 195 charges, by up to 0.85 eV, though at none in a Mo or W dichalcogenide.", "definitions": "A defect counts as named while its guests stay near their sites and no other atom leaves its own by most of a bond. Other defects of the same atoms, such as swaps, weren't searched in full. Charge transition levels are thermodynamic, between the lowest shapes and spins found at each charge, and include the weakly screened energy of charging a sheet in vacuum. Of the band gaps, only the screened hybrid's and G₀W₀'s have that energy too, so a level just beyond another method's edge (a negative depth) can be inside a free sheet's gap. The screened hybrid's depths can be a few tenths of an eV too large, as its gap is mostly wider than G₀W₀'s and lacks spin–orbit coupling. A substrate or a dielectric would narrow the gap, and make donors and acceptors shallower. A carrier spreads over the cell if its mean weight on the outer half of the atoms is over 60% of that on all. A charge that is only such a carrier isn't counted, and a method that doesn't hold a charge has no value for its levels. A defect that is positive at mid-gap acts as a donor, and one that is negative as an acceptor, while a neutral one may still be a deep trap. There two charges are given where a level lies within 0.1 eV, and a neutral defect's spread carrier counts as given up. The screening length is 2π times the in-plane polarisability. One-electron levels are Kohn–Sham eigenvalues above that method's valence band, aligned by the far atoms with no charge correction. They're among the ten bands on either side of the last filled one, less those that spread over the cell. Without spin or spin–orbit coupling each holds two electrons. HSE06's solid reservoirs have r²SCAN+rVV10's cells, which are scaled to its own minimum unless they hold layers, chains or molecules. In a limit that is rich in one of the host's elements, the monolayer sets the other's, and no further compound is considered. A method in which the monolayer is unstable against its elements has no such limits. Heights count from the bent sheet, and nearest atoms are in Å from the defect's middle, with z along the normal. Moments are Hirshfeld's. A small v is a vacancy.", "notes": ["At the charge +2, r²SCAN+rVV10 didn't hold a further hole at the defect.", "At the charge -2, r²SCAN+rVV10 didn't hold a further electron at the defect."], "host_values": {"vacuum": "Energies count from the mean of the two faces' vacuum levels. In HSE06 that of the S face, at positive z, lies 0.74 eV above the Se face's.", "lattice_constants_Å": {"HSE06": [3.222], "r²SCAN+rVV10": [3.234], "rev-vdW-DF2": [3.238]}, "bonds_in_HSE06_Å": {"W–S": [2.41], "W–Se": [2.52]}, "band_gap_eV": {"HSE06": 2.24, "screened hybrid": 2.76, "r²SCAN+rVV10": 1.85, "rev-vdW-DF2": 1.74, "r²SCAN+rVV10 with spin–orbit coupling": 1.58, "G₀W₀ from r²SCAN, on HSE06's structure": 2.54}, "valence_band_from_the_vacuum_eV": {"HSE06": -5.82, "screened hybrid": -6.12, "r²SCAN+rVV10": -5.67, "rev-vdW-DF2": -5.64, "r²SCAN+rVV10 with spin–orbit coupling": -5.43}, "static_screening_length_in_r²SCAN+rVV10_Å": 41.2, "formation_energy_eV_per_formula_unit": {"HSE06": -2.31, "r²SCAN+rVV10": -2.05, "rev-vdW-DF2": -1.95}}, "formation_energy_when_neutral_eV": {"from N₂ gas and α-S": {"HSE06": 2.14, "r²SCAN+rVV10": 1.75, "rev-vdW-DF2": 1.67, "r²SCAN+rVV10 in VASP": 1.73}}, "charge_with_the_Fermi_level_at_mid_gap": {"HSE06": "-1", "screened hybrid": "0 or -1", "r²SCAN+rVV10": "0 or -1", "rev-vdW-DF2": "0 or -1"}, "charges_stable_within_the_gap": {"HSE06": [0, -1], "screened hybrid": [1, 0, -1]}, "charge_transition_levels": [{"transition": "(+1/0)", "from_the_vacuum_eV": {"HSE06": -5.87, "screened hybrid": -5.86, "r²SCAN+rVV10": -5.77, "rev-vdW-DF2": -5.78, "r²SCAN+rVV10 with spin–orbit coupling": -5.74, "r²SCAN+rVV10 in VASP": -5.77}, "above_the_valence_band_eV": {"HSE06": -0.05, "screened hybrid": 0.26, "r²SCAN+rVV10": -0.1, "rev-vdW-DF2": -0.14, "r²SCAN+rVV10 with spin–orbit coupling": -0.31}, "below_the_conduction_band_eV": {"HSE06": 2.29, "screened hybrid": 2.51, "r²SCAN+rVV10": 1.95, "rev-vdW-DF2": 1.88, "r²SCAN+rVV10 with spin–orbit coupling": 1.89}}, {"transition": "(0/-1)", "from_the_vacuum_eV": {"HSE06": -4.81, "screened hybrid": -4.82, "r²SCAN+rVV10": -4.79, "rev-vdW-DF2": -4.84, "r²SCAN+rVV10 with spin–orbit coupling": -4.78, "r²SCAN+rVV10 in VASP": -4.79}, "above_the_valence_band_eV": {"HSE06": 1.0, "screened hybrid": 1.29, "r²SCAN+rVV10": 0.88, "rev-vdW-DF2": 0.8, "r²SCAN+rVV10 with spin–orbit coupling": 0.65}, "below_the_conduction_band_eV": {"HSE06": 1.23, "screened hybrid": 1.47, "r²SCAN+rVV10": 0.97, "rev-vdW-DF2": 0.94, "r²SCAN+rVV10 with spin–orbit coupling": 0.93}}], "agreement_of_the_methods": "HSE06, r²SCAN+rVV10 and rev-vdW-DF2 agree on the sign of the formation energy from the elements, and span 0.47 eV, or 22% of the largest. HSE06, screened hybrid, r²SCAN+rVV10 and rev-vdW-DF2 agree on its charge at mid-gap, though a level lies close to there. From the vacuum, the 4 functionals' (+1/0) levels span 0.10 eV, or 4% of HSE06's gap. From the vacuum, the 4 functionals' (0/-1) levels span 0.05 eV, or 2% of HSE06's gap.", "states": [{"charge": 1, "method": "HSE06", "net_spin_μB": 0, "structure": "One N lies 0.65 Å inwards from a site of S, with 3 W at 1.98 Å.", "Bader_charges_e": ["N -1.26"], "one_electron_levels_in_the_gap_eV": {"HSE06": ["0.48: empty, 49% on W, 23% on S, 15% on Se, 14% on N"], "r²SCAN+rVV10 with spin–orbit coupling": ["0.08 (×2): empty"]}, "charge_correction_eV": 0.75, "nearest_atoms": ["N 0.00 0.00 0.92", "W 0.00 -1.77 0.02", "W 1.53 0.88 0.02", "W -1.53 0.88 0.02", "Se 0.00 0.00 -1.83", "S -1.59 2.76 1.56", "S -3.18 -0.01 1.56", "S 1.59 -2.75 1.56", "S 3.18 -0.01 1.56", "S 1.58 2.76 1.56", "S -1.59 -2.75 1.56", "W 3.23 -1.87 0.06", "W 0.00 3.73 0.06", "W -3.23 -1.87 0.06"]}, {"charge": 0, "method": "HSE06", "net_spin_μB": 1, "structure": "One N lies 0.61 Å inwards from a site of S, with 3 W at 2.00 Å.", "largest_moments_μB": ["N 0.29", "W 0.06", "W 0.06", "W 0.06", "W 0.06", "W 0.06", "W 0.06"], "Bader_charges_e": ["N -1.26"], "one_electron_levels_in_the_gap_eV": {"HSE06": ["0.14: up, filled, 52% on W, 25% on S, 13% on Se, 10% on N", "0.83: down, empty, 44% on W, 21% on S, 19% on N, 16% on Se"], "r²SCAN+rVV10 with spin–orbit coupling": ["0.02: filled", "0.31: empty"]}, "nearest_atoms": ["N 0.00 0.00 0.94", "W 1.53 0.88 0.00", "W 0.00 -1.77 0.00", "W -1.53 0.88 0.00", "Se 0.00 0.00 -1.84", "S -1.58 2.74 1.56", "S -3.16 0.00 1.56", "S 1.58 -2.74 1.56", "S -1.58 -2.74 1.56", "S 3.16 0.00 1.56", "S 1.58 2.74 1.56", "W 3.22 -1.86 0.05", "W 0.00 3.72 0.05", "W -3.22 -1.86 0.05"]}, {"charge": -1, "method": "HSE06", "net_spin_μB": 0, "structure": "One N lies 0.57 Å inwards from a site of S, with 3 W at 2.01 Å.", "Bader_charges_e": ["N -1.32"], "one_electron_levels_in_the_gap_eV": {"HSE06": ["0.47: filled, 47% on W, 22% on S, 17% on N, 14% on Se"], "r²SCAN+rVV10 with spin–orbit coupling": ["0.28 (×2): filled"]}, "charge_correction_eV": 0.78, "nearest_atoms": ["N 0.00 0.00 0.97", "W 1.51 0.87 -0.02", "W 0.00 -1.74 -0.02", "W -1.51 0.87 -0.02", "Se 0.00 0.00 -1.87", "S 1.58 2.72 1.55", "S -3.15 0.01 1.55", "S 1.56 -2.73 1.55", "S 3.15 0.01 1.55", "S -1.56 -2.73 1.55", "S -1.59 2.72 1.55", "W 3.20 -1.85 0.04", "W 0.00 3.70 0.04", "W -3.21 -1.85 0.04"]}], "run_times": ["r²SCAN+rVV10 single point in our DFT code (48 atoms): 16 s on 4 vCPUs (AMD EPYC).", "r²SCAN+rVV10 rough relaxations of the search, up to eight in turn, in our DFT code, 14 runs (48 atoms): 44 to 3,807 s each on 4 vCPUs (AMD EPYC, Intel Xeon).", "relaxations with a learned potential, and not DFT (48 atoms): 6 s on one shared H100.", "relaxations with the learned potential PET-MAD, and not DFT (48 atoms): 152 s on 16 vCPUs (AMD EPYC).", "r²SCAN+rVV10 single point in our DFT code, 5 runs (108 atoms): 44 to 72 s each on 16 vCPUs (AMD EPYC, Intel Xeon).", "r²SCAN+rVV10 relaxation in our DFT code, 7 runs (108 atoms): 98 to 593 s each on 16 vCPUs (AMD EPYC, Intel Xeon).", "HSE06 single point in our DFT code (108 atoms): 11 s on one H200.", "HSE06 relaxation in our DFT code, 3 runs (108 atoms): 162 to 540 s each on 16 vCPUs (AMD EPYC, Intel Xeon).", "HSE06 search for a lower electronic state in our DFT code, in which at least one calculation stopped for want of memory, 2 runs (108 atoms): 2,864 to 3,483 s each on 16 vCPUs (Intel Xeon).", "HSE06 search for a lower electronic state in our DFT code, 2 runs (108 atoms): 56 to 59 s each on one H200.", "r²SCAN+rVV10 search for a lower electronic state in our DFT code, 3 runs (108 atoms): 402 to 758 s each on 16 vCPUs (AMD EPYC, Intel Xeon).", "screened hybrid single point in our DFT code (108 atoms): 29 s on one H200.", "screened hybrid single point with a search for a lower electronic state in our DFT code, 3 runs (108 atoms): 47 to 96 s each on one H200.", "rev-vdW-DF2 single point in our DFT code (108 atoms): 94 s on 16 vCPUs (Intel Xeon).", "rev-vdW-DF2 relaxation with a search for a lower electronic state in our DFT code, 3 runs (108 atoms): 60 to 183 s each on 16 vCPUs (AMD EPYC).", "r²SCAN+rVV10 spin–orbit single point in our DFT code (108 atoms): 13 s on one H200.", "r²SCAN+rVV10 spin–orbit single point with a search for a lower electronic state in our DFT code, 2 runs (108 atoms): 18 to 19 s each on one H200.", "HSE06 search for a lower electronic state in our DFT code (108 atoms): 1,315 s on 16 vCPUs (AMD EPYC).", "screened hybrid single point with a search for a lower electronic state in our DFT code, in which at least one calculation stopped for want of memory (108 atoms): 1,747 s on 16 vCPUs (Intel Xeon).", "r²SCAN+rVV10 spin–orbit single point with a search for a lower electronic state in our DFT code (108 atoms): 586 s on 32 vCPUs (Intel Xeon)."]}